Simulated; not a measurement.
{"formula": "C11H17NO6", "space_group": "P2_1", "property": "Bader charges", "method": {"name": "r²SCAN+rVV10, with Bader's analysis of the density", "program": "our DFT code", "known_error": "In our tests on over 100 crystals, our DFT code's and VASP's mean charges of an element differed by 0.01 e in the median, and by about 0.3 e at most, in perchlorates, where our DFT code's match a calculation with all the electrons."}, "notes": ["Sites are numbered by element in the order of the structure's list, and are given only where an element's atoms differ by 0.05 e or more.", "A Bader charge is not an oxidation state: in a salt it's usually smaller, and in an alloy it also counts how the atoms share the space.", "Our own script averages the atoms' charges, and gives any maximum of the density on a bond between two like atoms of a non-metal or metalloid to those atoms.", "The remaining notes are on the crystal's structure and ground state.", "In a crystal of molecules, the gap in r²SCAN+rVV10 was typically 35 to 45% narrower than by G₀W₀ in our tests."], "structure": {"cell": {"a": 5.676, "b": 15.705, "c": 6.621, "beta": 97.77}, "sites": [["C", "2a", 0.0091, 0, 0.4236], ["C", "2a", 0.0178, 0.7319, 0.0794], ["C", "2a", 0.0457, 0.7811, 0.2863], ["C", "2a", 0.0872, 0.8744, 0.0179], ["C", "2a", 0.1097, 0.4233, 0.688], ["C", "2a", 0.1594, 0.6514, 0.0686], ["C", "2a", 0.1764, 0.3598, 0.5244], ["C", "2a", 0.264, 0.7569, 0.4315], ["C", "2a", 0.2889, 0.1778, 0.169], ["C", "2a", 0.3284, 0.4476, 0.8363], ["C", "2a", 0.3573, 0.0533, 0.6164], ["H", "2a", 0.0527, 0.3649, 0.3835], ["H", "2a", 0.0911, 0.6017, 0.16], ["H", "2a", 0.1465, 0.6302, 0.9108], ["H", "2a", 0.1895, 0.2001, 0.2891], ["H", "2a", 0.2457, 0.6917, 0.4831], ["H", "2a", 0.2812, 0.7995, 0.5629], ["H", "2a", 0.2616, 0.1094, 0.145], ["H", "2a", 0.2806, 0.4855, 0.9624], ["H", "2a", 0.2924, 0.1164, 0.5692], ["H", "2a", 0.3217, 0.0401, 0.7709], ["H", "2a", 0.3461, 0.663, 0.1234], ["H", "2a", 0.358, 0.3696, 0.4936], ["H", "2a", 0.4237, 0.762, 0.3573], ["H", "2a", 0.4144, 0.3892, 0.8977], ["H", "2a", 0.4528, 0.4834, 0.7577], ["H", "2a", 0.4773, 0.1903, 0.2128], ["H", "2a", 0.4548, 0.5471, 0.3966], ["O", "2a", 0.0968, 0.9379, 0.9153], ["O", "2a", 0.1016, 0.5626, 0.5382], ["O", "2a", 0.117, 0.7945, 0.9459], ["O", "2a", 0.1612, 0.2781, 0.6164], ["O", "2a", 0.2234, 0.2239, 0.9835], ["O", "2a", 0.2398, 0.9886, 0.4829], ["N", "2a", 0.0548, 0.8697, 0.2173]], "relaxed_in": "r²SCAN+rVV10", "starting_structure": "a measured one from the Crystallography Open Database"}, "values": {"mean_charges_e": {"C": 0.65, "H": 0.06, "O": -1.16, "N": -1.21}, "charges_of_unlike_sites_e": {"C1": 1.67, "C2": 0.97, "C3": 0.86, "C4": 2.13, "C5": 0.39, "C6": -0.03, "C7": 0.47, "C8": -0.04, "C9": 0.44, "C10": -0.02, "C11": 0.37, "H1": 0.08, "H2": 0.07, "H3": 0.05, "H4": 0.06, "H5": 0.07, "H6": 0.03, "H7": 0.03, "H8": 0.04, "H9": 0.08, "H10": 0.08, "H11": 0.05, "H12": 0.07, "H13": 0.05, "H14": 0.04, "H15": 0.05, "H16": 0.05, "H17": 0.08, "O1": -1.26, "O2": -1.24, "O3": -1.1, "O4": -1.1, "O5": -1.14, "O6": -1.15}, "mean_basin_volumes_Å3": {"C": 7.1, "H": 6.2, "O": 15.2, "N": 10.3}}, "ground_state": {"method": "r²SCAN+rVV10", "program": "our DFT code", "energy_above_hull_meV_per_atom": 203, "magnetic_order": "none"}, "notes_on_the_results": {"notes": ["The basins leave out 2% of the cell, where the density is under 0.001 electrons per bohr³."]}, "run_times": {"this_property": ["Our DFT code, r²SCAN+rVV10 single point with Bader charges (70 atoms, 72 k-points): 55 s on 16 vCPUs (Intel Xeon)."]}}